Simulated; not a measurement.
{"formula": "Y2Cr3O12", "space_group": "Fddd", "property": "relaxed structure and formation energy", "method": {"name": "r²SCAN", "program": "dft", "known_error": "On oxides and halides in our tests, it missed measured formation enthalpies by 0.07 eV per atom and volumes by 1% on average. Its competing phases and elements may have used one too. Put on one zero, their energies agreed within 0.13 meV per atom in nine of ten, but about one magnetic run in fifty ended in another state."}, "notes": ["A learned potential took the relaxation's first steps, and DFT finished it. No distortion of lower symmetry was looked for, except any that an order of spins or orbitals brings, so the crystal may be unstable against one.", "The hull is built from a list of measured and predicted phases of these elements, in the same method. Most of those were relaxed by a learned potential and then loosely by DFT, which in a few left the potential's cell as it was.", "In our tests the cohesive energies of 22 transition metals missed by 0.4 eV per atom on average, and a compound carries its elements' errors in proportion.", "A label such as Cr1 counts that element's sites, in the structure's order.", "The relaxed crystal is itself among the listed phases, one from the Materials Project.", "The gap in r²SCAN is typically 20 to 30% too narrow, by our tests."], "structure": {"origin_choice": 2, "cell": {"a": 6.214, "b": 10.085, "c": 30.185}, "sites": [["Y", "16g", 0.125, 0.125, 0.2949], ["Cr", "8a", 0.125, 0.125, 0.125], ["Cr", "16g", 0.125, 0.125, 0.4607], ["O", "32h", 0.0246, 0.2808, 0.3434], ["O", "32h", 0.0349, 0.2867, 0.6807], ["O", "32h", 0.0451, 0.2837, 0.0092]], "relaxed_in": "r²SCAN", "before_relaxation": {"source": "a calculated one from the Materials Project", "space_group": "Fddd", "origin_choice": 2, "cell": {"a": 6.221, "b": 10.093, "c": 30.107}, "sites": [["Y", "16g", 0.125, 0.125, 0.2948], ["Cr", "8a", 0.125, 0.125, 0.125], ["Cr", "16g", 0.125, 0.125, 0.4604], ["O", "32h", 0.0252, 0.2806, 0.3432], ["O", "32h", 0.0358, 0.2861, 0.6803], ["O", "32h", 0.0456, 0.2837, 0.0092]]}}, "values": {"formation_energy_eV_per_atom": -2.477, "energy_above_hull_meV_per_atom": 13, "cohesive_energy_eV_per_atom": 5.58, "band_gap_eV": 2.29, "gap_is_direct": true, "least_direct_gap_eV": 2.29, "density_g_per_cm3": 3.69, "volume_Å3_per_atom": 13.91, "magnetic_order": "none", "dimensions_of_bonding": 3, "is_polar": false, "nearest_neighbours_Å": {"Cr–O": 1.61, "Y–O": 2.24}, "neighbours": {"Y": "8 O at 2.24 to 2.49 Å [distorted YO₈ triangular dodecahedron]", "Cr1": "4 O at 1.64 Å [CrO₄ tetrahedron]", "Cr2": "4 O (2 at 1.61 and 2 at 1.67 Å) [CrO₄ tetrahedron, angles 103 to 114°]", "O1": "1 Cr at 1.64 Å and 1 Y at 2.24 Å", "O2": "1 Cr at 1.61 Å and 1 Y at 2.41 Å", "O3": "1 Cr at 1.67 Å and 2 Y at 2.34 and 2.49 Å"}, "shortest_distances_of_other_pairs_Å": {"Y–Cr": 3.11, "Cr–Cr": 3.8}, "lowest_mixture_of_other_formulas": [{"formula": "YCrO4", "space_group": "C222", "share_of_atoms": 0.706, "formation_energy_eV_per_atom": -2.837, "structure_is_from": "the Materials Project"}, {"formula": "Cr5O12", "space_group": "Pbcn", "share_of_atoms": 0.2, "formation_energy_eV_per_atom": -1.969, "structure_is_from": "the Materials Project"}, {"formula": "O2", "space_group": "C2/m", "share_of_atoms": 0.094, "formation_energy_eV_per_atom": -0.028, "structure_is_from": "the Materials Project"}], "energy_above_that_mixture_meV_per_atom": -78}, "notes_on_the_results": {"notes": ["Through its 8 O, Y shares edges with 2 Y and 2 Cr, and corners with 4 Cr. Through its 4 O, Cr1 shares corners with 4 Y. Through its 4 O, Cr2 shares edges with 2 Y, and corners with 2 Y.", "The formation energy is relative to hcp Y (ferromagnetic in r²SCAN, unlike the real metal; the moments lower that metal by about 40 meV per Y atom), antiferromagnetic bcc Cr and O₂ molecules.", "The crystal lies 13 meV per atom above another structure of this formula, one built by analogy with a form of Y₂Mo₃O₁₂, in space group Pba2. That structure has a formation energy of −2.490 eV per atom and 15.2 Å³ per atom, and is listed with 68 atoms in its primitive cell. On its own mesh of k-points, that structure's gap is 2.4 eV in r²SCAN.", "No moments survive from a start with parallel spins.", "The band gap is direct, at Γ."]}, "run_times": {"relaxation_and_ground_state": ["The learned potential PET-OMat, first guess at the structure, which DFT may not use (34 atoms): 10 s on 4 vCPUs (AMD EPYC).", "r²SCAN single point (34 atoms, 24 k-points, spin-polarised): 8 s on 16 vCPUs (AMD EPYC).", "r²SCAN single point (34 atoms, 80 k-points): 41 s on 4 vCPUs (Intel Xeon 6975P-C).", "r²SCAN relaxation (34 atoms, 24 k-points, 6 steps): 24 s on 4 vCPUs (AMD EPYC 9R45).", "r²SCAN single point with band energies, 2 runs (34 atoms, 24 k-points): 21 s (bands at 32 k-points) and 38 s (bands at 4 k-points) on 4 vCPUs.", "Together these used 11 vCPU-minutes."]}}